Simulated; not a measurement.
{"formula": "Na2TlAsBr6", "space_group": "R3", "property": "effective masses", "method": {"name": "r²SCAN+rVV10 without spin–orbit coupling or phonons, as the bare bands' conductivity masses, averaged over each edge's carriers at 300 K", "program": "The DFT code and BoltzTraP2 26.3.1", "known_error": "Without spin–orbit coupling, masses in compounds of Tl, Pb, Bi, Po or At can be far off, and in our tests on two lead chalcogenides were about four times the measured ones or more."}, "notes": ["A carrier's mass is the harmonic mean over directions.", "The distance to the next band is the least at one k-point, among the states within 0.1 eV of the edge.", "Spin–orbit coupling on its heavy atoms can change the masses markedly.", "Coordinates of k are in the reciprocal axes of the conventional cell.", "The remaining notes are on the crystal's structure and ground state.", "Without spin–orbit coupling, the gap in r²SCAN+rVV10 of a halide of Tl or Pb is typically about 10% too narrow.", "With spin–orbit coupling a gap in r²SCAN+rVV10 is usually too narrow, so it needn't be nearer the real one than the gap without."], "values": {"electron_mass_mₑ": 1.4, "electron_masses_by_direction_mₑ": {"in the ab plane": 1.4, "along c": 1.2}, "electron_density_of_states_mass_mₑ": 5.8, "effective_density_of_conduction_states_at_300_K_per_cm3": 3.5e+20, "conduction_bottom_at": "near k = (0.22, −0.22, 0.36)", "distance_to_the_next_conduction_band_eV": 0.0, "hole_mass_mₑ": 0.62, "hole_masses_by_direction_mₑ": {"in the ab plane": 0.63, "along c": 0.61}, "hole_density_of_states_mass_mₑ": 0.59, "effective_density_of_valence_states_at_300_K_per_cm3": 1.1e+19, "valence_top_at": "Γ", "distance_to_the_next_valence_band_eV": 0.98}, "structure": {"cell": {"a": 7.303, "c": 20.07}, "sites": [["Na", "3a", 0, 0, 0], ["Na", "3a", 0, 0, 0.4783], ["Tl", "3a", 0, 0, 0.186], ["As", "3a", 0, 0, 0.6684], ["Br", "9b", 0.0042, 0.3084, 0.7436], ["Br", "9b", 0.0418, 0.737, 0.5881]], "relaxed_in": "r²SCAN+rVV10", "starting_structure": "a calculated one from the Alexandria database"}, "ground_state": {"method": "r²SCAN+rVV10", "program": "dft", "energy_above_hull_meV_per_atom": 57, "magnetic_order": "none"}, "run_times": {"this_property": ["r²SCAN+rVV10 single point with band energies, 2 runs (10 atoms, 50 k-points): 10 s (bands at 1 k-point) and 19 s (bands at 36 k-points) on 4 vCPUs (Intel Xeon).", "r²SCAN+rVV10 single point with band energies, 4 runs (10 atoms, 50 k-points): from 17 s (bands at 259 k-points) to 40 s (bands at 320 k-points) on 16 vCPUs (Intel Xeon), summing to 1.9 min.", "BoltzTraP2, band interpolation and Boltzmann transport (10 atoms, 4 bands, 539 irreducible k-points): 3 s on 4 vCPUs (AMD EPYC).", "Together these used 32 vCPU-minutes."]}}